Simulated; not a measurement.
{"property": "binding energies and charge levels of a defect pair", "host": "silicon", "formula": "Si", "space_group": "Fd-3m", "defect": "Se on a site of Si next to Sn on a site of Si", "symbol": "Se_Si–Sn_Si", "method": "The defects' values and the gaps are calculated by DFT, and not measured. The main ones are the hybrid HSE06's, with r²SCAN's beside them where those were obtained. The program is the DFT code, a plane-wave PAW code, at 420 eV, with one mean-value k-point in each supercell. In every functional the cell is held at r²SCAN's lattice, and the host's sites and the distances between them are r²SCAN's. At each charge r²SCAN relaxed many starts in the small cell (sites, bonds made or broken, spins and random moves), and the best of those in the main cell. HSE06 then relaxed the best few at the charges that might be stable, with further starts where a carrier might settle on one atom. In the main cell the lowest states' energies add r²SCAN's change from that k-point to a 2×2×2 mesh. Charged cells have Kumagai and Oba's correction (Phys. Rev. B 89, 195205), by our own code, with the static permittivity. Band edges are the perfect crystal's in the same functional, a hybrid's from a coarse mesh plus r²SCAN's change to a fine one, and they aren't shifted to the measured gap. As a check of the size, r²SCAN's lowest structures were relaxed again in the large cell. There is no spin–orbit coupling, dispersion term or vibrational energy. Each run's spin is collinear and fixed. Open shells with no net spin were tried only on dangling bonds in a covalent crystal, or where some moments had turned over by themselves. Holes on separate anions were mostly tried only with parallel spins, so their net spin is undecided.", "known_error": "Against 60 measured levels of pairs, most of them in Si and none a deep one in an oxide, this method's HSE06 missed by 0.09 eV on average and by at most 0.42, so close levels or spins may be in the wrong order, and 14 of the 60 came out metastable or at or beyond a band's edge. Against 18 measured binding energies HSE06 missed by 0.21 eV on average and by at most 0.74, nearly always binding too strongly. Other functionals' values weren't checked against measurements. Levels in wide-gap oxides and nitrides are probably less sure, since they move with the share of exact exchange. The large cell moved about 95% of r²SCAN's levels and bindings by 0.09 eV or less, though it tends to move a layered host's further. Searching 61 defects again, with three times the random moves, found a lower state in HSE06 for 5 of them, by 0.2 to 0.5 eV, and at 7 of 183 stable charges.", "definitions": "The two parts are nearest neighbours of their kinds of site, and an interstitial lies beside its partner or on an atom beside it. A binding energy is the separate parts' energy less the pair's, so it's positive where they attract. At a fixed charge the parts share it in the cheapest way that their counted states allow, which may leave a hole (h⁺) or an electron (e⁻) to the crystal. At a given Fermi level each has its own stable charge, and electrons come and go at that level. A neutral defect is the lowest of its neutral state and its charged ones with their carriers given to the crystal, at the band's edge or self-trapped. Each charge has the lowest sites, shape and spin that were found for it, so a level may join states on unlike sites. Levels are thermodynamic. Stable charges, structures and unlabelled values are HSE06's. A level at or just beyond an edge is of a localised state, and may lie inside the real gap, above all where HSE06's is too narrow. Another functional's values are for the same charges, from its own valence band, and may lie outside its own gap. They're left out where no such state was obtained in it, or its lowest isn't counted. A state isn't counted if a carrier has over 30% of its weight spread on the far half of the atoms, so shallow, hydrogen-like levels are missing, and such a donor or acceptor shows as charged across the gap. Nor is one in which the host breaks down at an extreme charge, by joining its anions with more holes than the parts bring or by further atoms leaving their sites, though most that have a milder charge's shape do count, as do most pairs with v_O at +2. Such states weren't searched in full. A state's energy is its cell's less the perfect cell's, with its electrons exchanged at the valence band's top and no reservoir for its atoms. Its nearest atoms are in Å from its middle. An atom's moment is the spin in its share of the cell, which can be a neighbour's dangling bond's. A small v is a vacancy.", "notes_with_values_in_HSE06_unless_they_name_another_method": [], "band_gap_eV": {"HSE06": 1.14, "r2SCAN": 0.77}, "binding_energies": {"at_fixed_charge": [{"reaction": "Se_Si(+2) + Sn_Si(0) → Se_Si–Sn_Si(+2)", "binding_eV": {"HSE06": 0.34, "r2SCAN": 0.35, "r2SCAN_in_the_large_cell": 0.35}}, {"reaction": "Se_Si(+1) + Sn_Si(0) → Se_Si–Sn_Si(+1)", "binding_eV": {"HSE06": 0.28, "r2SCAN": 0.28, "r2SCAN_in_the_large_cell": 0.28}}, {"reaction": "Se_Si(0) + Sn_Si(0) → Se_Si–Sn_Si(0)", "binding_eV": {"HSE06": 0.23, "r2SCAN": 0.23, "r2SCAN_in_the_large_cell": 0.25}}], "by_fermi_level_in_HSE06": [{"fermi_level": "the valence band's top", "reaction": "Se_Si(+2) + Sn_Si(0) → Se_Si–Sn_Si(+2)", "binding_eV": {"HSE06": 0.34}}, {"fermi_level": "mid-gap", "reaction": "Se_Si(+1) + Sn_Si(0) → Se_Si–Sn_Si(+2) + e⁻", "binding_eV": {"HSE06": 0.31}}, {"fermi_level": "the conduction band's bottom", "reaction": "Se_Si(0) + Sn_Si(0) → Se_Si–Sn_Si(0)", "binding_eV": {"HSE06": 0.23}}], "between_neutral_defects_in_HSE06": {"binding_eV": {"HSE06": 0.23}, "with_their_carriers_in_the_crystal": []}, "further_apart_in_r2SCAN": {"charge": 2, "about": "Some pairings beyond nearest neighbours, on the nearest pair's kinds of site, each relaxed once at its spin, with no search. A negative energy means that it's bound more strongly.", "pairings": [{"sites_apart_Å": 3.85, "energy_above_the_nearest_pair_eV": {"r2SCAN": 0.36}}, {"sites_apart_Å": 4.52, "energy_above_the_nearest_pair_eV": {"r2SCAN": 0.36}}, {"sites_apart_Å": 5.45, "energy_above_the_nearest_pair_eV": {"r2SCAN": 0.36}}]}}, "stable_charges_in_HSE06": [2, 1, 0], "charge_transition_levels": [{"transition": "(+2/+1)", "above_valence_band_eV": {"HSE06": 0.61, "r2SCAN": 0.29, "r2SCAN_in_the_large_cell": 0.29}, "below_conduction_band_in_HSE06_eV": 0.54}, {"transition": "(+1/0)", "above_valence_band_eV": {"HSE06": 0.95, "r2SCAN": 0.63, "r2SCAN_in_the_large_cell": 0.61}, "below_conduction_band_in_HSE06_eV": 0.2}], "parts_alone": {"Se_Si": {"stable_charges_in_HSE06": [2, 1, 0], "charge_transition_levels": [{"transition": "(+2/+1)", "above_valence_band_eV": {"HSE06": 0.54, "r2SCAN": 0.22, "r2SCAN_in_the_large_cell": 0.22}, "below_conduction_band_in_HSE06_eV": 0.61}, {"transition": "(+1/0)", "above_valence_band_eV": {"HSE06": 0.9, "r2SCAN": 0.58, "r2SCAN_in_the_large_cell": 0.57}, "below_conduction_band_in_HSE06_eV": 0.24}]}, "Sn_Si": {"stable_charges_in_HSE06": [0], "charge_transition_levels": []}}, "states": [{"method": "HSE06, with r²SCAN's change to the finer mesh in its energy", "charge": 2, "stable_for_fermi_levels_eV": [0.0, 0.61], "net_spin_μB": 0, "structure": "One Se lies on a 4-fold site of Si, with 3 Si at 2.47 to 2.48 Å and 1 Sn at 2.73 Å. One Sn lies on a 4-fold site of Si, with 3 Si at 2.53 Å and 1 Se at 2.73 Å. Those two atoms are 2.73 Å apart.", "energy_eV": {"HSE06": -10225.783}, "of_which_Kumagai_Oba_correction_eV": 0.551, "nearest_atoms": ["Se -0.79 0.78 0.79", "Sn 0.79 -0.78 -0.79", "Si -2.17 -0.74 2.17", "Si -2.16 2.16 -0.74", "Si 0.74 2.16 2.16", "Si 2.15 -2.15 0.85", "Si -0.85 -2.15 -2.15", "Si 2.15 0.85 -2.15"]}, {"method": "HSE06, with r²SCAN's change to the finer mesh in its energy", "charge": 1, "stable_for_fermi_levels_eV": [0.61, 0.95], "net_spin_μB": 1, "structure": "One Se lies on a 4-fold site of Si, with 3 Si at 2.50 to 2.51 Å and 1 Sn at 2.71 Å. One Sn lies on a 4-fold site of Si, with 3 Si at 2.52 Å and 1 Se at 2.71 Å. Those two atoms are 2.71 Å apart. Its largest moments, in μB, are 0.14 on Si, 0.14 on Si and 0.14 on Si.", "energy_eV": {"HSE06": -10225.178}, "of_which_Kumagai_Oba_correction_eV": 0.179, "nearest_atoms": ["Se -0.78 -0.78 0.78", "Sn 0.78 0.78 -0.78", "Si -2.15 -2.15 -0.81", "Si -2.15 0.81 2.15", "Si 0.81 -2.15 2.15", "Si -0.82 2.16 -2.16", "Si 2.16 -0.82 -2.16", "Si 2.16 2.16 0.82"]}, {"method": "HSE06, with r²SCAN's change to the finer mesh in its energy", "charge": 0, "stable_for_fermi_levels_eV": [0.95, 1.14], "net_spin_μB": 0, "structure": "One Se lies on a 4-fold site of Si, with 3 Si at 2.53 Å and 1 Sn at 2.70 Å. One Sn lies on a 4-fold site of Si, with 3 Si at 2.52 Å and 1 Se at 2.70 Å. Those two atoms are 2.70 Å apart.", "energy_eV": {"HSE06": -10224.23}, "of_which_Kumagai_Oba_correction_eV": 0, "nearest_atoms": ["Se -0.78 -0.78 0.78", "Sn 0.78 0.78 -0.78", "Si -0.80 2.17 -2.17", "Si 2.17 -0.80 -2.17", "Si 2.17 2.17 0.80", "Si -2.14 -2.14 -0.86", "Si -2.14 0.86 2.14", "Si 0.86 -2.14 2.14"]}], "search": {"charges_tried": [-2, -1, 0, 1, 2, 3, 4], "r2SCAN_relaxations_in_the_small_cell": 250, "r2SCAN_relaxations_in_the_main_cell": 8, "HSE06_relaxations": 3}, "host_crystal": {"lattice": "relaxed in r²SCAN", "primitive_cell_Å": ["0.0000 2.7221 -2.7221", "-2.7221 -2.7221 0.0000", "0.0000 2.7221 2.7221"], "atoms_Å": ["Si -2.0415 0.6805 -2.0416", "Si -0.6805 2.0416 2.0416"], "static_permittivity_in_r2SCAN_xx_yy_zz": [11.7, 11.7, 11.7], "supercells": {"small": {"atoms": 64, "nearest_image_Å": 10.9}, "main": {"atoms": 216, "nearest_image_Å": 16.3, "matrix": [[-3, -6, -3], [-3, 0, 3], [-3, 0, -3]], "k_point": [0.23, -0.23, -0.25]}, "large": {"atoms": 512, "nearest_image_Å": 21.8}}}, "run_times": ["search of many r²SCAN relaxations, four at a time, in the small cell, 10 runs (64 atoms): 325 to 754 s each on 16 vCPUs (AMD EPYC).", "r²SCAN relaxation, in the main cell, 12 runs: 70 to 219 s each on 8 vCPUs (AMD EPYC, Intel Xeon).", "HSE06 band edges, in the primitive cell (2 atoms): 7 s on 32 vCPUs (AMD EPYC).", "r²SCAN band edges, in the primitive cell, 2 runs (2 atoms): 6 to 14 s each on 32 vCPUs (AMD EPYC).", "HSE06 relaxation, in the main cell, 4 runs: 7 to 17 s each on one H100.", "r²SCAN single point, in the main cell on 2×2×2 k-points, 10 runs: 87 to 303 s each on 16 vCPUs (AMD EPYC).", "r²SCAN single point, in the main cell, 3 runs: 75 to 135 s each on 8 vCPUs (AMD EPYC).", "r²SCAN relaxation, in the large cell: 113 s on 32 vCPUs (AMD EPYC).", "r²SCAN relaxation, in the large cell, 3 runs: 10 to 17 s each on one H100."]}